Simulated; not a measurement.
{"material": "amorphous SiO₂/largely crystalline HfO₂ with an oxide layer of 50% Mg and 50% Sr", "family": "dipole layers between amorphous silica and largely crystalline hafnia", "design": {"dopant": "Mg", "codopant": "Sr", "share": 50}, "added_cations_1e14_per_cm2": {"Mg": 3.63, "Sr": 3.63}, "method": "Learned potentials made this structure. NEP89 quenched the two films, and PET-MAD relaxed them, and then, with every mass set to 25 u, melted the middle of the stack at 5000 K, held it at 3200 K for 4.5 ps, cooled it to 1400 K in 9 ps and then to 100 K, and relaxed it. r²SCAN at 500 eV (PAW, Γ point, dipole correction) then relaxed it for up to 12 steps, towards 0.12 eV/Å. Atoms tagged 0 stayed where the potentials put them, and those tagged 2 moved as one body. The undoped stacks' and crystalline oxides' values were calculated beforehand in the DFT code, with the same PAW files. A threshold shift is the vacuum step of a blank, which is the same stack with a layer of HfO₂, less this stack's.", "check_against_measurements": "This method missed its check: for six elements, differences between mean shifts were 0.32 V off, where 0.25 was allowed and predicting no change gives 0.44. That supports a large change's direction, and not its size. The other quantities are unchecked. Measured with Sr alone, in other stacks: the most negative of five caps of unknown dose (Kirsch et al., Applied Physics Letters, 2008), whose shifts were 0.25 to 0.6 V in size (Sivasubramani et al., VLSI Symposium 2007).", "limits": "There is no silicon channel, gate metal or fixed charge, and the layer was put at the interface by hand. The potentials have no explicit long-range electrostatics. PET-MAD's energies favour large dipoles more than r²SCAN's do, so it probably exaggerates differences between layers. The slab's free faces can set its gap. The melt's height is fixed by an assumed volume for each oxide, which the added thickness mostly repeats.", "note": "This is one small glass. Its step scatters from glass to glass by 0.6 to 1.2 V, depending on the layer, so only the mean of many is a prediction. A state's shares are as the DFT code divides it among the atoms, and another division would give other shares.", "zero_of_the_shifts": "The blank only adds HfO₂ to HfO₂, which should shift nothing, yet its vacuum step lies 0.26 ± 0.05 V from that of the stack with no layer, for an unknown cause. So the zero of these shifts is unsure by about that much, and those from the blank were mostly more negative than the measured ones.", "threshold_shift_of_all_cells_V": {"mean": -0.717, "standard_error": 0.08, "cells": 128, "mean_from_the_stack_with_no_layer": -0.452}, "r2SCAN": {"vacuum_step_hafnia_less_silica_eV": -0.708, "slab_gap_eV": 3.855, "highest_filled_state_shares": {"O": 0.94, "Si": 0.02, "Hf": 0.02, "Sr": 0.02, "Mg": 0.0}, "lowest_empty_state_shares": {"O": 0.45, "Si": 0.01, "Hf": 0.45, "Sr": 0.05, "Mg": 0.04}, "threshold_shift_V": -0.463, "largest_force_left_eV_per_angstrom": 0.32, "dopants": {"Mg": {"effective_coordination_number": 4.49, "oxygen_bond_angstrom": 2.057, "share_of_its_oxygens_on_Si": 0.24, "share_of_its_oxygens_on_Hf": 0.88}, "Sr": {"effective_coordination_number": 5.09, "oxygen_bond_angstrom": 2.496, "share_of_its_oxygens_on_Si": 0.72, "share_of_its_oxygens_on_Hf": 0.5}}, "Si_O_Si_bridges": 42, "oxygens_on_one_Si": 12, "O_O_bonds": 0}, "structure_from_the_learned_potentials": {"cell_angstrom": [10.5, 10.5, 28.0], "elements": "O O O O O Si Si O O O O O O O Si O O Si O O O Si Si Si Si O O Si O O O Si O Si O O O O O O O Si O O O Si O Si O O Si Si O O Si O Si O O Si Si O O O Si O Si O O Si O Si Hf Hf Hf Hf Hf O O O O Hf O O Hf O Hf Hf Hf O O O O Hf O Hf O O O O O O O O O O O O O O O Hf Hf O Hf O Hf O O O Hf O Hf O O O O Hf O Hf O Hf Hf Hf O O O O O O O O O Hf Sr O Mg O O O Sr O Mg O Mg Mg Sr O Sr O", "tags": "1110111100111110000111101000101100000110110110000100000100101100011000012121212121222121221112221112222122112112122122121111221111112122122122111111111111111111", "positions_angstrom": [[6.505, 6.511, 14.591], [2.593, 7.301, 9.968], [2.306, 4.751, 9.8], [6.349, 4.383, 5.526], [6.758, 8.951, 9.056], [3.041, 5.959, 10.719], [3.614, 1.68, 11.291], [4.184, 4.676, 14.064], [3.03, 7.819, 5.878], [0.044, 4.913, 8.257], [0.096, 0.297, 9.705], [9.562, 3.681, 14.395], [8.717, 6.051, 13.073], [7.09, 4.751, 10.962], [8.078, 7.013, 14.193], [4.617, 9.996, 6.047], [5.6, 1.878, 5.532], [1.66, 4.864, 8.313], [2.139, 3.711, 7.281], [4.687, 5.862, 10.796], [7.053, 7.361, 11.098], [3.234, 3.341, 13.89], [2.471, 8.692, 9.205], [7.954, 4.515, 5.79], [6.267, 6.076, 10.459], [3.749, 8.804, 8.227], [10.024, 2.492, 7.212], [2.183, 3.877, 5.66], [6.649, 2.642, 9.572], [4.959, 3.397, 7.606], [2.323, 9.715, 10.431], [7.728, 3.282, 10.538], [3.728, 3.622, 5.23], [8.817, 10.15, 5.927], [9.662, 0.844, 5.195], [1.021, 2.878, 5.064], [1.15, 9.013, 8.225], [1.752, 3.956, 13.969], [6.423, 6.305, 8.869], [2.187, 6.271, 7.718], [3.815, 2.763, 12.474], [5.632, 10.111, 12.596], [5.723, 0.973, 8.005], [9.141, 8.762, 9.841], [0.354, 10.261, 12.352], [6.803, 7.678, 8.077], [1.872, 5.429, 5.251], [10.202, 9.527, 8.709], [5.679, 7.827, 6.908], [1.99, 1.54, 11.237], [5.149, 3.364, 5.978], [10.038, 2.383, 5.584], [9.385, 9.998, 7.428], [8.171, 4.303, 7.406], [5.798, 0.552, 6.423], [4.559, 0.409, 11.654], [9.48, 3.697, 8.154], [8.848, 3.365, 5.044], [8.128, 2.532, 11.873], [4.233, 8.568, 6.713], [7.581, 8.776, 10.457], [9.134, 3.412, 9.702], [7.244, 10.468, 6.043], [8.555, 5.945, 5.274], [9.135, 7.288, 5.993], [7.051, 9.893, 11.559], [5.304, 2.319, 8.773], [8.223, 7.359, 7.352], [0.26, 7.228, 6.171], [1.817, 6.752, 6.206], [8.934, 8.699, 5.192], [1.111, 0.167, 11.01], [1.188, 1.326, 22.52], [8.212, 6.678, 17.616], [3.782, 3.077, 21.435], [0.33, 8.362, 18.827], [9.031, 6.576, 21.411], [9.342, 6.708, 19.316], [2.666, 4.825, 21.139], [6.744, 8.228, 17.191], [7.911, 4.827, 21.127], [5.331, 5.126, 15.684], [5.153, 3.081, 22.908], [7.595, 10.071, 22.945], [6.447, 1.325, 22.531], [9.491, 8.43, 17.32], [3.783, 6.578, 21.432], [5.586, 4.989, 18.823], [9.029, 10.076, 21.41], [2.34, 3.074, 22.956], [6.724, 9.972, 19.294], [4.127, 4.669, 17.359], [4.168, 9.933, 19.101], [6.448, 4.826, 22.528], [10.398, 3.076, 22.886], [1.192, 4.824, 22.521], [1.924, 8.362, 17.21], [6.686, 0.843, 17.031], [4.096, 2.212, 9.827], [5.193, 1.333, 20.949], [5.193, 8.327, 20.948], [7.596, 6.576, 22.942], [2.338, 6.577, 22.948], [4.25, 9.91, 16.004], [7.912, 8.326, 21.124], [10.44, 1.33, 20.93], [5.935, 3.084, 19.123], [6.717, 5.291, 17.171], [10.44, 8.33, 20.932], [9.423, 10.267, 19.142], [8.887, 6.511, 15.583], [6.449, 8.324, 22.526], [10.41, 4.988, 15.524], [7.596, 3.078, 22.944], [1.192, 8.327, 22.519], [9.496, 4.968, 17.374], [3.781, 10.08, 21.431], [5.152, 10.08, 22.903], [1.016, 6.485, 14.784], [2.337, 10.077, 22.952], [2.851, 10.244, 17.506], [1.327, 6.48, 18.899], [5.662, 1.156, 18.789], [1.481, 10.07, 19.156], [10.399, 6.578, 22.886], [5.152, 6.578, 22.908], [3.457, 2.298, 15.12], [5.661, 8.331, 18.908], [4.106, 6.704, 18.995], [2.731, 6.377, 17.406], [1.38, 1.099, 17.082], [0.289, 4.601, 18.847], [9.029, 3.077, 21.412], [0.336, 1.327, 18.893], [2.664, 1.329, 21.136], [10.44, 4.825, 20.934], [1.532, 4.71, 16.92], [2.667, 8.33, 21.138], [5.19, 4.831, 20.948], [4.096, 1.55, 17.547], [10.396, 10.082, 22.885], [7.911, 1.326, 21.133], [9.512, 2.967, 19.287], [5.278, 1.308, 15.602], [8.7, 0.468, 13.077], [6.134, 0.642, 13.809], [7.984, 9.851, 17.751], [1.593, 3.026, 18.931], [8.367, 8.603, 14.106], [6.731, 6.633, 19.28], [7.365, 4.044, 13.535], [3.912, 6.78, 15.718], [5.144, 8.293, 15.104], [2.322, 5.901, 12.122], [2.696, 5.989, 14.0], [2.62, 2.904, 17.089], [0.146, 4.582, 12.24], [5.984, 3.222, 15.405], [0.149, 8.574, 15.088], [5.098, 8.778, 13.232]]}, "structure_after_r2SCAN": {"cell_angstrom": [10.5, 10.5, 28.0], "elements": "O O O O O Si Si O O O O O O O Si O O Si O O O Si Si Si Si O O Si O O O Si O Si O O O O O O O Si O O O Si O Si O O Si Si O O Si O Si O O Si Si O O O Si O Si O O Si O Si Hf Hf Hf Hf Hf O O O O Hf O O Hf O Hf Hf Hf O O O O Hf O Hf O O O O O O O O O O O O O O O Hf Hf O Hf O Hf O O O Hf O Hf O O O O Hf O Hf O Hf Hf Hf O O O O O O O O O Hf Sr O Mg O O O Sr O Mg O Mg Mg Sr O Sr O", "tags": "1110111100111110000111101000101100000110110110000100000100101100011000012121212121222121221112221112222122112112122122121111221111112122122122111111111111111111", "positions_angstrom": [[7.314, 6.446, 14.256], [2.571, 7.35, 9.976], [2.331, 4.805, 9.816], [6.349, 4.383, 5.526], [6.761, 8.941, 9.054], [3.145, 6.033, 10.681], [3.698, 1.76, 11.301], [4.742, 4.888, 13.859], [3.03, 7.819, 5.878], [0.044, 4.913, 8.257], [0.144, 0.271, 9.759], [10.256, 3.77, 14.303], [9.523, 6.092, 12.746], [7.194, 4.741, 10.967], [8.829, 7.027, 13.857], [4.617, 9.996, 6.047], [5.6, 1.878, 5.532], [1.66, 4.864, 8.313], [2.139, 3.711, 7.281], [4.774, 5.9, 10.694], [7.15, 7.336, 11.089], [3.74, 3.596, 13.816], [2.479, 8.725, 9.186], [7.954, 4.515, 5.79], [6.374, 6.05, 10.442], [3.749, 8.804, 8.227], [10.024, 2.492, 7.212], [2.183, 3.877, 5.66], [6.629, 2.657, 9.601], [4.959, 3.397, 7.606], [2.478, 9.831, 10.343], [7.763, 3.245, 10.54], [3.728, 3.622, 5.23], [8.817, 10.15, 5.927], [9.662, 0.844, 5.195], [1.021, 2.878, 5.064], [1.15, 9.013, 8.225], [2.27, 4.189, 14.061], [6.497, 6.287, 8.852], [2.187, 6.271, 7.718], [3.912, 3.008, 12.297], [5.787, 10.149, 12.557], [5.723, 0.973, 8.005], [9.169, 8.754, 9.813], [0.653, 10.186, 12.383], [6.803, 7.678, 8.077], [1.872, 5.429, 5.251], [10.202, 9.527, 8.709], [5.679, 7.827, 6.908], [2.054, 1.61, 11.281], [5.149, 3.364, 5.978], [10.038, 2.383, 5.584], [9.385, 9.998, 7.428], [8.171, 4.303, 7.406], [5.798, 0.552, 6.423], [4.635, 0.521, 11.775], [9.48, 3.697, 8.154], [8.848, 3.365, 5.044], [8.209, 2.454, 11.828], [4.233, 8.568, 6.713], [7.624, 8.752, 10.427], [9.149, 3.342, 9.671], [7.244, 10.468, 6.043], [8.555, 5.945, 5.274], [9.135, 7.288, 5.993], [7.115, 9.911, 11.464], [5.314, 2.321, 8.768], [8.223, 7.359, 7.352], [0.26, 7.228, 6.171], [1.817, 6.752, 6.206], [8.934, 8.699, 5.192], [1.251, 0.187, 10.999], [2.013, 1.554, 22.267], [8.983, 6.865, 17.338], [4.608, 3.305, 21.182], [1.084, 8.592, 18.562], [9.856, 6.804, 21.159], [10.121, 6.949, 19.039], [3.491, 5.053, 20.886], [7.431, 8.427, 16.834], [8.736, 5.055, 20.874], [6.038, 5.296, 15.442], [5.978, 3.309, 22.655], [8.42, 10.299, 22.692], [7.272, 1.553, 22.278], [10.211, 8.635, 17.025], [4.608, 6.806, 21.179], [6.297, 5.245, 18.547], [9.854, 10.304, 21.158], [3.165, 3.302, 22.703], [7.504, 10.155, 19.012], [4.82, 4.879, 17.102], [4.953, 10.189, 18.919], [7.273, 5.054, 22.275], [11.223, 3.304, 22.634], [2.017, 5.052, 22.269], [2.651, 8.645, 17.027], [7.431, 1.068, 16.772], [4.082, 2.165, 9.778], [6.018, 1.561, 20.696], [6.018, 8.555, 20.695], [8.422, 6.805, 22.69], [3.163, 6.805, 22.696], [4.984, 10.094, 15.925], [8.737, 8.554, 20.871], [11.265, 1.558, 20.677], [6.613, 3.325, 18.848], [7.446, 5.49, 16.891], [11.266, 8.558, 20.679], [10.199, 10.463, 18.878], [9.745, 6.686, 15.225], [7.274, 8.552, 22.274], [11.239, 5.11, 15.318], [8.421, 3.306, 22.692], [2.017, 8.556, 22.266], [10.245, 5.185, 17.118], [4.606, 10.308, 21.178], [5.977, 10.308, 22.65], [2.086, 6.753, 15.098], [3.162, 10.305, 22.699], [3.572, 10.466, 17.373], [2.087, 6.693, 18.594], [6.445, 1.365, 18.574], [2.239, 10.312, 18.989], [11.224, 6.806, 22.633], [5.977, 6.806, 22.655], [4.084, 2.502, 14.955], [6.396, 8.527, 18.625], [4.884, 6.952, 18.712], [3.344, 6.593, 16.994], [2.138, 1.332, 16.884], [1.064, 4.805, 18.607], [9.854, 3.305, 21.159], [1.085, 1.554, 18.654], [3.49, 1.557, 20.884], [11.265, 5.053, 20.681], [2.23, 4.785, 16.77], [3.492, 8.558, 20.885], [6.016, 5.059, 20.696], [4.852, 1.78, 17.357], [11.221, 10.31, 22.632], [8.736, 1.554, 20.88], [10.276, 3.193, 19.026], [5.895, 1.508, 15.479], [8.909, 0.386, 12.898], [6.49, 0.604, 13.705], [8.736, 10.055, 17.49], [2.373, 3.219, 18.793], [8.905, 8.632, 13.752], [7.53, 6.872, 18.969], [8.143, 4.135, 13.458], [4.786, 7.01, 15.514], [5.968, 8.557, 15.086], [2.601, 6.018, 12.16], [3.566, 6.493, 13.823], [3.375, 3.109, 16.962], [0.813, 4.276, 12.109], [6.624, 3.378, 15.126], [0.803, 8.734, 14.76], [5.294, 8.792, 13.2]]}, "run_times": ["melt and quench of 2 cells with the learned potential PET-MAD, 64 runs (160 atoms): 1,977 to 6,755 s each on 4 vCPUs (AMD EPYC, Intel Xeon).", "r²SCAN relaxation, 128 runs (160 atoms): 87 to 1,146 s each on 16 vCPUs (AMD EPYC, Intel Xeon).", "HSE06 single point, 4 runs (160 atoms): 406 to 487 s each on 16 vCPUs (AMD EPYC)."]}